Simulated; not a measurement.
{"material": "amorphous Si₇₅H₁₆O₉ at 2.196 g/cm³", "family": "covalent amorphous films", "design": {"base": "Si", "second": "O", "second_percent": 9, "third": "H", "third_percent": 16, "fourth": null, "fourth_percent": 0, "packing": 96}, "nominal_atomic_percent": {"H": 16.0, "O": 9.0, "Si": 75.0}, "method": "One cell of this glass, which learned potentials quenched from the melt and DFT then relaxed. One cell's values scatter about the glass's. Springs hindered gas molecules from forming while it was hot, and O from bonding to C or H. The density is an input. So fast a quench leaves far more dangling bonds than a real film has, and the composition may really crystallise or unmix. VASP then calculated the cells in r²SCAN+rVV10 at one k-point, without spin. A cell counts as relaxed if no force is over 0.15 eV/Å. A learned potential proposes how the ions follow a strain or a field, and directions in which it slides are pinned. That can leave one cell's modulus a fifth too high. The moduli are Voigt's averages, an upper bound. Neighbours are counted within 0.4 Å of the sum of their covalent radii but not across four-membered rings, and their means are over the atoms other than hydrogen. The mean bond length averages each kind of bond's median, and leaves out bonds to hydrogen. The formation energy is from the elements' crystals and molecules, whose runs had their own cutoff and k-meshes, with no correction. The electrons' responses are plain r²SCAN's. The spectrum is of independent electrons on a finer mesh, with the empty bands raised by HSE06's shift. The index is at 633 nm, from ε∞ in a finite field, with that spectrum's dispersion. A defect's absorption can pull a cell's index below √ε∞.", "check_against_measurements": {"summary": "Against measurements on deposited films, at their measured densities, this method's mean error, and its root-mean-square error in a change, were: Young's modulus 15% high and 31% (9 cases, and 4 with no value); index 31% high and 76% (10 cases, and 7 with no value); dielectric constant κ 4% low and 23% (13 cases, and 1 with no value). Over amorphous materials of all sorts, they were 1% high and 2% for 50 bond lengths, and 1% high and 13% for 53 coordination numbers. The index did no better than predicting no change. No formation energy or thermal conductivity was compared.", "properties": {"Young's modulus": {"bar": "missed, with an error in a change of 31%, against a bar of 22% and 143% for predicting no change", "least_change_taken_as_resolved": "37%"}, "dielectric constant κ": {"bar": "missed, with an error in a change of 23%, against a bar of 15% and 40% for predicting no change", "least_change_taken_as_resolved": "27%"}, "mean bond length": {"bar": "missed, with an error in a change of 2.7% among films, against a bar of 2% and 22% for predicting no change", "least_change_taken_as_resolved": "4%"}, "mean coordination number": {"bar": "missed, with an error in a change of 13% (15% among films), against a bar of 10% and 69% for predicting no change", "least_change_taken_as_resolved": "17%"}}, "failed": {"refractive index": "an error in a change of 76%, against a bar of 3.5% and 18% for predicting no change"}}, "atoms_in_the_cell": {"H": 18, "O": 10, "Si": 84}, "density_g_per_cm3": 2.196, "youngs_modulus_gpa": 87.466, "mean_coordination": 3.809, "mean_bond_length_angstrom": 2.266, "formation_energy_ev_per_atom": -0.187, "pressure_gpa": 1.336, "bulk_modulus_gpa": 64.391, "shear_modulus_gpa": 34.338, "failures": [], "structure_from_the_learned_potential": {"cubic_cell_side_angstrom": 12.426, "positions_angstrom": {"H": [[3.662, 0.582, 0.955], [2.35, 11.22, 0.98], [5.391, 4.479, 11.11], [3.719, 0.612, 10.485], [1.357, 7.908, 1.179], [7.547, 4.514, 12.004], [4.682, 11.429, 11.968], [2.02, 6.48, 11.63], [4.515, 8.404, 2.122], [1.853, 0.244, 11.747], [3.238, 9.635, 11.252], [0.633, 7.158, 6.866], [6.773, 4.039, 1.814], [11.606, 6.541, 0.688], [4.816, 8.095, 0.105], [0.906, 9.693, 11.708], [1.915, 2.384, 10.871], [5.687, 6.177, 2.473]], "O": [[2.605, 5.145, 2.391], [1.363, 2.951, 1.852], [3.721, 6.287, 4.314], [3.344, 1.139, 3.521], [3.989, 3.018, 1.818], [3.772, 3.644, 4.329], [4.307, 2.594, 11.474], [5.827, 2.168, 3.551], [2.591, 4.299, 12.312], [3.127, 4.155, 9.656]], "Si": [[0.156, 4.615, 7.337], [5.028, 10.948, 6.39], [10.464, 11.35, 7.777], [7.015, 8.329, 4.486], [10.855, 7.462, 8.584], [9.819, 5.291, 5.228], [0.764, 4.569, 4.967], [3.468, 3.714, 8.057], [0.035, 2.263, 1.152], [7.195, 11.98, 9.4], [1.287, 2.52, 7.718], [7.107, 1.765, 6.529], [9.145, 2.279, 7.699], [2.244, 10.608, 2.331], [2.635, 3.849, 1.435], [3.566, 7.254, 5.646], [5.762, 1.956, 11.87], [4.255, 2.449, 3.33], [2.878, 11.7, 6.024], [11.205, 0.832, 2.542], [8.904, 1.333, 2.912], [7.772, 11.792, 3.631], [7.011, 6.442, 3.093], [1.37, 10.047, 6.592], [10.708, 5.638, 1.472], [1.338, 7.903, 5.773], [12.279, 7.911, 3.927], [6.008, 8.65, 11.831], [7.043, 11.966, 5.859], [6.955, 1.888, 9.876], [1.156, 10.529, 8.859], [8.329, 11.047, 11.202], [4.983, 0.064, 0.546], [2.258, 12.379, 3.915], [10.37, 0.826, 9.118], [8.747, 3.532, 9.575], [11.402, 9.715, 9.069], [0.109, 2.4, 5.594], [10.796, 3.642, 0.314], [0.59, 8.924, 1.952], [11.777, 11.036, 5.876], [7.276, 2.574, 4.297], [7.632, 5.444, 8.942], [9.594, 0.497, 11.497], [5.898, 5.702, 10.469], [6.012, 11.234, 2.187], [8.211, 10.935, 7.601], [5.391, 8.914, 9.599], [0.478, 0.815, 11.768], [4.328, 9.684, 2.852], [7.125, 3.438, 0.506], [11.108, 9.65, 0.654], [8.841, 7.517, 9.836], [9.083, 9.032, 1.62], [2.856, 4.969, 4.001], [8.988, 2.149, 0.665], [7.447, 8.847, 8.448], [3.902, 0.448, 9.029], [8.613, 6.748, 1.385], [1.919, 6.996, 10.246], [10.679, 3.509, 6.481], [11.521, 5.699, 3.689], [4.894, 9.081, 5.028], [11.261, 11.98, 0.467], [5.324, 2.185, 8.161], [10.086, 9.44, 10.947], [5.151, 11.01, 8.729], [9.909, 7.335, 6.442], [12.336, 5.829, 9.352], [2.989, 3.35, 11.048], [8.764, 9.697, 3.778], [4.179, 6.91, 9.393], [1.903, 0.22, 7.956], [7.598, 7.558, 6.572], [12.264, 1.993, 9.734], [11.041, 3.94, 10.409], [6.625, 5.468, 6.804], [7.285, 10.132, 0.605], [1.906, 9.319, 10.673], [7.501, 6.887, 11.719], [7.565, 4.847, 4.696], [10.64, 9.141, 5.036], [0.021, 0.386, 4.424], [4.333, 5.837, 7.326]]}}, "structure_relaxed_by_dft": {"cubic_cell_side_angstrom": 12.426, "positions_angstrom": {"H": [[3.622, 0.57, 0.919], [2.346, 11.24, 0.947], [5.447, 4.425, 11.05], [3.654, 0.658, 10.443], [1.379, 7.91, 1.172], [7.519, 4.515, 12.071], [4.705, 11.42, 11.941], [2.009, 6.49, 11.662], [4.581, 8.403, 2.116], [1.875, 0.27, 11.71], [3.246, 9.591, 11.28], [0.637, 7.148, 6.816], [6.747, 4.009, 1.859], [11.61, 6.54, 0.674], [4.81, 8.047, 0.126], [0.911, 9.701, 11.72], [1.832, 2.477, 10.943], [5.661, 6.209, 2.404]], "O": [[2.562, 5.119, 2.424], [1.399, 2.9, 1.775], [3.748, 6.255, 4.32], [3.37, 1.117, 3.494], [4.019, 3.032, 1.827], [3.765, 3.614, 4.342], [4.266, 2.575, 11.443], [5.849, 2.155, 3.573], [2.658, 4.367, 12.334], [3.095, 4.181, 9.668]], "Si": [[0.119, 4.592, 7.326], [5.06, 10.94, 6.403], [10.469, 11.332, 7.796], [7.013, 8.326, 4.466], [10.871, 7.462, 8.581], [9.796, 5.331, 5.222], [0.741, 4.577, 4.971], [3.438, 3.728, 8.075], [0.035, 2.244, 1.13], [7.198, 11.975, 9.412], [1.267, 2.497, 7.769], [7.1, 1.791, 6.545], [9.143, 2.276, 7.696], [2.252, 10.607, 2.29], [2.659, 3.854, 1.437], [3.58, 7.255, 5.631], [5.726, 1.967, 11.872], [4.277, 2.439, 3.331], [2.91, 11.67, 5.994], [11.214, 0.826, 2.56], [8.918, 1.33, 2.917], [7.759, 11.81, 3.638], [6.977, 6.445, 3.058], [1.395, 10.036, 6.595], [10.71, 5.644, 1.474], [1.349, 7.911, 5.745], [12.271, 7.931, 3.914], [6.008, 8.612, 11.861], [7.058, 11.991, 5.877], [6.959, 1.9, 9.896], [1.183, 10.542, 8.848], [8.326, 11.051, 11.219], [4.958, 0.061, 0.532], [2.289, 12.355, 3.896], [10.362, 0.821, 9.119], [8.729, 3.548, 9.56], [11.439, 9.713, 9.084], [0.096, 2.414, 5.598], [10.792, 3.643, 0.332], [0.594, 8.931, 1.93], [11.801, 11.056, 5.895], [7.298, 2.593, 4.304], [7.64, 5.468, 8.915], [9.579, 0.506, 11.512], [5.915, 5.693, 10.466], [6.004, 11.256, 2.19], [8.212, 10.924, 7.615], [5.4, 8.897, 9.621], [0.472, 0.769, 11.753], [4.334, 9.681, 2.834], [7.095, 3.418, 0.543], [11.099, 9.638, 0.651], [8.853, 7.517, 9.845], [9.086, 9.027, 1.637], [2.85, 4.947, 4.028], [8.975, 2.147, 0.673], [7.457, 8.837, 8.466], [3.927, 0.456, 9.004], [8.615, 6.751, 1.387], [1.908, 6.993, 10.267], [10.64, 3.523, 6.465], [11.514, 5.708, 3.691], [4.9, 9.091, 5.021], [11.264, 11.958, 0.481], [5.337, 2.222, 8.176], [10.087, 9.454, 10.939], [5.153, 10.989, 8.751], [9.892, 7.353, 6.446], [12.344, 5.822, 9.34], [2.961, 3.387, 11.067], [8.755, 9.721, 3.788], [4.175, 6.892, 9.41], [1.935, 0.221, 7.9], [7.573, 7.569, 6.575], [12.254, 1.982, 9.741], [11.033, 3.934, 10.419], [6.614, 5.458, 6.793], [7.276, 10.115, 0.624], [1.908, 9.329, 10.675], [7.529, 6.86, 11.711], [7.546, 4.875, 4.672], [10.639, 9.163, 5.053], [0.054, 0.379, 4.421], [4.327, 5.848, 7.326]]}}, "run_times": ["melt and quenches on learned NEPs in LAMMPS, and an anneal on PET-MAD-S 1.6, 6 runs (112 atoms): 8,024 to 8,156 s each on 4 vCPUs (AMD EPYC).", "r²SCAN+rVV10 relaxation in VASP, 6 runs (112 atoms): 428 to 1,404 s each on 16 vCPUs (AMD EPYC).", "r²SCAN response to a field in VASP, 3 runs (112 atoms): 1,863 to 3,261 s each on 16 vCPUs (AMD EPYC).", "r²SCAN+rVV10 force constants in VASP, 3 runs (112 atoms): 848 to 1,736 s each on 16 vCPUs (AMD EPYC, Intel Xeon).", "r²SCAN+rVV10 elastic constants in VASP, 6 runs (112 atoms): 836 to 2,418 s each on 16 vCPUs (AMD EPYC, Intel Xeon).", "HSE06 levels in VASP, 4 runs (112 atoms): 172 to 240 s each on 16 vCPUs (AMD EPYC, Intel Xeon).", "r²SCAN optical spectrum in VASP, 4 runs (112 atoms): 813 to 1,679 s each on 16 vCPUs (AMD EPYC).", "r²SCAN response to a field in VASP, with no result: 189 s on 16 vCPUs (AMD EPYC)."]}